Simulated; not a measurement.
{"formula": "Ba7Pt3", "space_group": "P6_3mc", "property": "magnetic ground state among collinear orders", "method": {"name": "r²SCAN", "program": "dft", "known_error": "On metals with no moment on V to Ni or in an f shell in our tests, it told rightly whether a magnet has a net moment or is an antiferromagnet in 4 of 7, gave moments to 7 of 18 that have no magnetic order, and made weak magnets' moments several times too large. Its competing phases and elements may have used any of our builds. Put on one zero, their energies agreed within 0.13 meV per atom in nine of ten, but about one magnetic run in fifty ended in another state."}, "notes": ["The moments are spins alone, and a site's is that within a sphere whose radius is about 0.4 of its atom's shortest bond.", "A label such as Ba2 counts that element's sites, in the structure's order.", "The values with spin–orbit coupling rest on a further run, with no atom moved and the spins started along c. All the others leave it out.", "The polarisation is averaged over about 0.1 eV."], "caution": "Some of these results are doubtful; see the notes after them.", "values": {"magnetic_order": "ferromagnetic", "kind_of_order_is_decided_in_this_method": false, "net_moment_μB_per_formula_unit": 0.41, "magnetisation_T": 0.012, "site_moments_μB": {"Ba2": 0.03}, "spin_polarisation_at_fermi_level_percent": 11, "with_spin_orbit": {"net_spin_moment_μB_per_formula_unit": 0.34}, "without_it_on_the_same_k_points": {"net_spin_moment_μB_per_formula_unit": 0.33}, "list_of_orders": [{"order": "parallel spins", "energy_meV_per_magnetic_atom": 0}, {"order": "no moments", "energy_meV_per_magnetic_atom": 8.9}]}, "structure": {"cell": {"a": 11.172, "c": 7.453}, "sites": [["Ba", "2b", "1/3", "2/3", 0], ["Ba", "6c", 0.1239, 0.8761, 0.221], ["Ba", "6c", 0.4595, 0.5405, 0.5648], ["Pt", "6c", 0.1895, 0.8105, 0.8141]], "relaxed_in": "r²SCAN", "starting_structure": "a calculated one from the Open Quantum Materials Database"}, "ground_state": {"method": "r²SCAN", "program": "dft", "energy_above_hull_meV_per_atom": 64}, "notes_on_the_results": {"notes": ["By their coarse meshes of k-points, the list's energies can be several meV off.", "Another structure of this formula, one built by analogy with a form of Sr₇Pt₃, in space group Pnma, lies 12 meV per atom below the crystal.", "The magnetic order is undecided, since no order with opposed spins was tried. The values are for parallel spins. DFT often gives a metal weak moments that the real one lacks, so this one's may not be real.", "This is the lowest state found from two collinear starts. The list's distances and energies, per magnetic atom, are from rougher runs with fewer k-points, on the structure relaxed from parallel spins. With the two compared states relaxed and with the full k-points, the best other state lies 9.5 meV per magnetic atom higher. Most of the moment lies outside the spheres of the atoms that count as magnetic, so these energies aren't couplings between those atoms' spins. The atoms that count as magnetic here are 3/7 of the Ba."]}}